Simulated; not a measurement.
{"formula": "NdB6", "space_group": "Pm-3m", "property": "relaxed structure and ground state", "method": {"name": "vdW-DF2", "program": "VASP 6.6.1", "in_general": "The crystal is relaxed with density functional theory in VASP, a plane-wave PAW code, using vdW-DF2, a nonlocal van der Waals functional, with spin. DFT starts from a learned potential's guess (PET-MAD or PET-OMat) where that lies near the starting structure, and from the starting structure too where the guess goes far. A few collinear magnetic orders are tried wherever a moment survives, and the relaxation keeps the starting symmetry unless such an order lowers it. All this is at 0 K, for perfectly ordered crystals, without zero-point energy, spin–orbit coupling or a Hubbard U. VASP gives the energies, forces and stresses, and our own optimiser moves the atoms and the cell, with the stress corrected for the finite cutoff.", "caveats": ["Holding 4f in the core can leave false steps in formation energy against La and Lu, which keep it in the valence. We haven't measured them in vdW-DF2. A frozen 4f shell overstates the lanthanides' contraction. In our r²SCAN tests against measured cells, insulators' volumes were typically 2% too large with Pr or Nd and 1 to 2% too small with Dy to Tm, against 0.5% too large with Y, La or Lu.", "Our PAW files hold the 4f electrons of Nd in the core, as those of a trivalent ion, so its 4f moments and levels are left out unless a method treats that shell by name."]}, "notes": ["Nd is calculated as trivalent, with its 4f electrons held in the core, so their moment and levels are left out.", "Holding 4f in the core can leave false steps in formation energy against La and Lu, which keep it in the valence. We haven't measured them in vdW-DF2. A frozen 4f shell overstates the lanthanides' contraction. In our r²SCAN tests against measured cells, insulators' volumes were typically 2% too large with Pr or Nd and 1 to 2% too small with Dy to Tm, against 0.5% too large with Y, La or Lu."], "values": {"volume_Å3_per_atom": 10.35, "density_g_per_cm3": 4.79, "formation_energy_eV_per_atom": -0.471, "band_gap_eV": 0.0, "magnetic_order_without_4f_moments": "none"}, "structure": {"cell": {"a": 4.168}, "sites": [["Nd", "1a", 0, 0, 0], ["B", "6f", 0.2001, 0.5, 0.5]], "relaxed_in": "vdW-DF2", "starting_structure": "a measured one from the Crystallography Open Database", "before_relaxation": {"space_group": "Pm-3m", "cell": {"a": 4.128}, "sites": [["Nd", "1a", 0, 0, 0], ["B", "6f", 0.207, 0.5, 0.5]]}}, "measured": ["Measured at an unlisted temperature: a = 4.128 Å (Blum and Bertaut, Acta Crystallographica 7, 81, 1954; COD 2311004). The relaxed volume is 2.9% larger. In the measured cell, the relaxed fractional coordinates put every atom within 0.03 Å of its measured place."], "notes_on_the_results": {"notes": ["Relaxed NdB₆: space group Pm-3m, 7 atoms in the primitive cell, 10.35 Å³ per atom, 4.79 g/cm³", "Neighbours: Nd has 24 B at 3.06 Å. B has 5 B (1 at 1.67 and 4 at 1.77 Å) and 4 Nd at 3.06 Å.", "Formation energy: −0.471 eV per atom, from double hcp Nd (space group P6_3/mmc) and α-rhombohedral B (space group R-3m).", "Magnetism: no moments survive from a start with parallel spins. Nd's 4f moment is left out, since its 4f electrons are held in the core.", "Band gap (vdW-DF2): none, so it is a metal. The density of states at the Fermi level, averaged over about 0.1 eV, is 0.12 per eV per atom."]}, "run_times": {"this_calculation": ["VASP, vdW-DF2 single point, 2 runs (7 atoms): 14 s (54 k-points, spin-polarised, light settings) and 18 s (686 k-points) on 16 vCPUs (AMD EPYC).", "The learned potential PET-OMat, finite-difference Hessian to precondition DFT's relaxation (7 atoms): 14 s on 4 vCPUs (AMD EPYC).", "VASP, vdW-DF2 relaxation (7 atoms, 256 k-points, 4 steps): 31 s on 16 vCPUs (AMD EPYC).", "VASP, vdW-DF2 single point with band energies (7 atoms, 686 k-points, bands at 78 k-points): 32 s on 16 vCPUs (AMD EPYC).", "Together these used 26 vCPU-minutes."]}}